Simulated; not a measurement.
{"formula": "Y12Ni5Bi", "space_group": "Immm", "property": "Bader charges", "method": {"name": "r²SCAN, with Bader's analysis of the density", "program": "our DFT code", "known_error": "In our tests on over 100 crystals, our DFT code's and VASP's mean charges of an element differed by 0.01 e in the median, and by about 0.3 e at most, in perchlorates, where our DFT code's match a calculation with all the electrons."}, "notes": ["Sites are numbered by element in the order of the structure's list, and are given only where an element's atoms differ by 0.05 e or more.", "A Bader charge is not an oxidation state: in a salt it's usually smaller, and in an alloy it also counts how the atoms share the space.", "Our own script averages the atoms' charges, and gives any maximum of the density on a bond between two like atoms of a non-metal or metalloid to those atoms.", "Electrons between the atoms, as in an electride, count as an atom's unless the density has a maximum there.", "The values leave out spin–orbit coupling."], "caution": "The crystal's structure or ground state is in some doubt; see the notes after the results.", "structure": {"cell": {"a": 9.41, "b": 9.713, "c": 9.944}, "sites": [["Y", "8l", 0, 0.1944, 0.2021], ["Y", "8m", 0.3076, 0, 0.3214], ["Y", "8n", 0.2982, 0.1788, 0], ["Ni", "2a", 0, 0, 0], ["Ni", "4g", 0, 0.3698, 0], ["Ni", "4j", 0.5, 0, 0.1247], ["Bi", "2c", 0.5, 0.5, 0]], "relaxed_in": "r²SCAN", "starting_structure": "a calculated one from the Alexandria database"}, "values": {"mean_charges_e": {"Y": 1.08, "Ni": -2.17, "Bi": -2.06}, "charges_of_unlike_sites_e": {"Y1": 0.77, "Y2": 1.21, "Y3": 1.24, "Ni1": -2.52, "Ni2": -2.04, "Ni3": -2.13}, "mean_basin_volumes_Å3": {"Y": 22.0, "Ni": 28.6, "Bi": 47.5}}, "ground_state": {"method": "r²SCAN", "program": "our DFT code", "energy_above_hull_meV_per_atom": 1, "magnetic_order": "ferromagnetic", "kind_of_order_is_decided_in_this_method": false}, "notes_on_the_results": {"notes": ["The remaining notes are on the crystal's structure and ground state.", "The magnetic order is undecided, since the lowest states are too close to rank with confidence. DFT often gives a metal weak moments that the real one lacks, so this one's may not be real."]}, "run_times": {"this_property": ["Our DFT code, r²SCAN single point with Bader charges (18 atoms, 192 k-points, spin-polarised): 1.9 min on 16 vCPUs (AMD EPYC)."]}}